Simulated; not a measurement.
{"formula": "CuAuGa2O4", "space_group": "P-6m2", "property": "piezoelectric response", "method": {"name": "r²SCAN, from the Berry phases and stresses of strained cells, the Born charges and the vibrations at Γ, at 0 K", "program": "dft", "known_error": "In our tests of r²SCAN on three crystals like wurtzite, d₃₃ was 2 to 20% from the measured one, and a soft crystal's coefficients, or those whose electrons' and atoms' parts largely cancel, can be much further off."}, "notes": ["The coefficients are the independent ones of one domain, in Voigt's notation, with x along a and y in the plane of a and b. e is for a held strain, and d for a free crystal. Both change sign in the inverted crystal.", "The values leave out spin–orbit coupling.", "The remaining notes are on the crystal's structure and ground state.", "r²SCAN binds monovalent Cu in oxides too weakly against divalent Cu and the metal, by about 0.1 eV for each Cu atom in our test against measurement. So it makes Cu₂O unstable against CuO and Cu, though the real one is stable.", "r²SCAN puts Cu's and Ag's filled d levels too high, so such a compound's gap is typically 0.8 to 1.5 eV too narrow, and can close."], "caution": "Some of these results are doubtful; see the notes after them.", "structure": {"cell": {"a": 2.986, "c": 11.879}, "sites": [["Cu", "1a", 0, 0, 0], ["Au", "1d", "1/3", "2/3", 0.5], ["Ga", "2i", "2/3", "1/3", 0.2402], ["O", "2g", 0, 0, 0.1556], ["O", "2h", "1/3", "2/3", 0.3236]], "relaxed_in": "r²SCAN", "starting_structure": "a calculated one from the Open Quantum Materials Database"}, "values": {"largest_longitudinal_e_C_per_m2": 0.05, "largest_longitudinal_d_pC_per_N": 0.3, "largest_shear_d_pC_per_N": 0.6, "size_of_hydrostatic_d_pC_per_N": 0.0, "largest_longitudinal_g_mV_m_per_N": 2.8, "largest_thickness_coupling_k2_percent": 0.0, "largest_shear_thickness_coupling_k2_percent": 0.0, "largest_clamped_film_e31f_C_per_m2": 0.07, "largest_harvesting_figure_GPa": 0.04, "e_C_per_m2": {"e22": -0.05}, "d_pC_per_N": {"d22": -0.3}, "elastic_constants_GPa": {"C11": 265, "C12": 100, "C13": 109, "C33": 489, "C44": 29.9}}, "ground_state": {"method": "r²SCAN", "program": "dft", "energy_above_hull_meV_per_atom": 77, "magnetic_order": "none"}, "notes_on_the_results": {"notes": ["The longitudinal e is largest in size along the lattice's [1 −1 0], at −0.05 C/m². Of that, +0.01 comes from the electrons with the atoms held, and −0.06 from the atoms' shifts, to which the vibration at 394 cm⁻¹ (94% O, by kinetic energy) gives −0.03.", "A plate's most nearly longitudinal thickness vibration has a coupling k² of under 0.1%, however the plate is cut. A shear thickness vibration's k² is under 0.1% in any cut.", "In a film that its substrate holds in the plane, the transverse coefficient e₃₁,f, which is the charge on its faces for a stretch in the plane, is up to 0.07 C/m² in size, with the film's normal along the lattice's [1 −1 0]. With that normal, e₃₁,f is +0.07 C/m² for a stretch along (x, y, z) = (0.50, 0.87, 0.00), against +0.02 for one across that. Of the +0.07, −0.01 comes from the electrons with the atoms held, and +0.08 from the atoms' shifts, to which the vibration at 394 cm⁻¹ (94% O, by kinetic energy) gives +0.05. The harvesting figure e₃₁,f²/ε is under 0.1 GPa.", "In size, the largest longitudinal d is 0.3 pC/N, along the lattice's [1 −1 0]. The largest voltage coefficient g of a plate with electrodes on its faces, which is d over the free crystal's permittivity, both along its normal, is 2.8 mV m/N, along the lattice's [1 −1 0]. The largest shear coefficient of any cut is 0.6 pC/N in size, with the field along a, and the shear in a plane that contains the field. The crystal isn't polar, so an equal pressure on all sides gives no polarisation.", "No total e here reaches 0.1 C/m², and two programs' values can differ by 0.02 C/m², so e and the figures that follow from it are rough.", "A run warned that its k-mesh is coarse for the Berry phase, since the states at two neighbouring points overlap by only 0.80. So e and the figures that follow from it may be off, by an amount that we haven't tested."]}, "run_times": {"this_property": ["r²SCAN DFPT Γ-point phonons, permittivity and Born charges with their ground state (8 atoms, 243 k-points, further k-points of its own for the field's response): 52 s on 16 vCPUs (Intel Xeon).", "r²SCAN single point with Berry-phase polarisation, 5 runs (8 atoms, 363 k-points): 12 to 26 s each on 4 vCPUs (Intel Xeon), summing to 87 s.", "Together these used 20 vCPU-minutes."]}}